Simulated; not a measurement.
{"formula": "La2MnPt3Sb4", "space_group": "P-4m2", "property": "orbital make-up of the electronic states", "method": {"name": "r²SCAN, with Löwdin's projections of the states", "program": "our DFT code", "known_error": "In our tests on 61 crystals, our DFT code and VASP agreed within 0.05 eV on a centre and 1 point on a share nine times in ten, but another choice of orbitals often changes a share by 10 to 60% of itself, and typically moves a centre by 0.1 eV, or by 0.3 for an early metal's d and 0.7 for a metal's p."}, "notes": ["Our DFT code projects the states on free atoms' orbitals, made orthogonal by Löwdin's method, and our own script averages over energy, so counts and shares are approximate.", "A shell's centre is the mean energy of the middle 80% of its filled states, over all its element's atoms, and its marks are the means around their 10% and 90% points. Its count includes its share of the bonds, so a formally empty shell has one too.", "Energies are from the Fermi level, and states are counted down to −12 eV, or −17 for La 5d, Sb 5s and Sb 5p. A shell may have gaps between its marks, so its centre is a mean and needn't be a level. Weight in a distant band can pull a mark far out, and the centre too.", "Densities of states are of both spins, and are converged to about 5%, except beside narrow peaks and in dips. Those at the Fermi level are averaged over about 0.1 eV, so beside a steep edge they take in its tail.", "The rest of the states lies in shells that aren't named, such as most elements' outer s, or in no orbital, as between the atoms. Most metals' empty p shells aren't projected on, so their neighbours' counts and shares take in part of that weight.", "The d shell of La is wide enough to take in part of the neighbours' states, so its weight in the filled states and at the Fermi level can be too high.", "The f shell of La is empty in the free atom, so its count is mixed in from other states, and its weight in the filled states and at the Fermi level depends much on the projection.", "These states are calculated without spin–orbit coupling, which would split Pt 5d and Sb 5p.", "The remaining notes are on the crystal's structure and ground state.", "r²SCAN can give a metal moments that are too large, or that the real one lacks, and can choose the wrong order."], "values": {"filled_shells": {"La 5d": {"electrons_per_atom": 2.1, "centre_eV": -2.88, "lower_mark_eV": -8.1, "upper_mark_eV": -0.6}, "La 4f": {"electrons_per_atom": 0.2, "centre_eV": -1.83, "lower_mark_eV": -5.1, "upper_mark_eV": -0.3}, "Mn 3d": {"electrons_per_atom": 5.6, "centre_eV": -3.36, "lower_mark_eV": -4.7, "upper_mark_eV": -1.3}, "Pt 5d": {"electrons_per_atom": 9.1, "centre_eV": -3.96, "lower_mark_eV": -5.7, "upper_mark_eV": -2.0}, "Sb 5s": {"electrons_per_atom": 1.6, "centre_eV": -10.29, "lower_mark_eV": -12.0, "upper_mark_eV": -3.9}, "Sb 5p": {"electrons_per_atom": 3.5, "centre_eV": -4.15, "lower_mark_eV": -6.7, "upper_mark_eV": -1.2}}, "states_at_the_fermi_level_per_eV_per_atom": 0.32, "mean_states_per_eV_per_atom_in_ranges_from_the_fermi_level": {"−1.5 to 0 eV": 0.41, "−0.3 to 0 eV": 0.34, "0 to 0.3 eV": 0.36, "0 to 1.5 eV": 1.02}, "shares_at_the_fermi_level_percent": {"La 5d": 26, "Sb 5p": 23, "Pt 5d": 19, "Mn 3d": 14, "La 4f": 5, "Sb 5s": 5, "the rest": 9}, "states_at_the_fermi_level_per_eV_per_atom_of_its_element": {"La 5d": 0.41, "La 4f": 0.074, "Mn 3d": 0.45, "Pt 5d": 0.2, "Sb 5s": 0.036, "Sb 5p": 0.19}}, "structure": {"cell": {"a": 4.624, "c": 10.834}, "sites": [["La", "2g", 0, 0.5, 0.2468], ["Mn", "1a", 0, 0, 0], ["Pt", "1b", 0.5, 0.5, 0], ["Pt", "2g", 0, 0.5, 0.6257], ["Sb", "1c", 0.5, 0.5, 0.5], ["Sb", "1d", 0, 0, 0.5], ["Sb", "2g", 0, 0.5, 0.8679]], "relaxed_in": "r²SCAN", "starting_structure": "a calculated one from the Alexandria database"}, "ground_state": {"method": "r²SCAN", "program": "our DFT code", "energy_above_hull_meV_per_atom": 119, "magnetic_order": "antiferromagnetic"}, "notes_on_the_results": {"notes": ["Within 1.5 eV of the Fermi level the density of states, per eV and atom and averaged over about 0.1 eV, is highest (6.56) at the upper end of that range. Within 1.5 eV of the Fermi level it is lowest (0.32) at −0.05 eV."]}, "run_times": {"this_property": ["Our DFT code, r²SCAN single point with density of states (20 atoms, 6×6×6 k-mesh, 11×11×11 k-mesh for the density of states, spin-polarised): 7.1 min on 16 vCPUs (Intel Xeon)."]}}